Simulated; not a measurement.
{"formula": "CrMn2Fe", "space_group": "P4/mmm", "property": "magnetic moments under pressure", "method": {"name": "r²SCAN, from cells of slightly less and more volume with the shape and atoms relaxed, at 0 K", "program": "dft", "known_error": "In our tests of r²SCAN on three strongly magnetic metals, the net moment's fall with pressure was within 12% of the measured one in two of them, but three times too small in YFe₂, and in 29 crystals whose d ln m/d ln V was 1 or more, another meta-GGA found no magnetic order in half, and typically differed by a factor of two in the rest."}, "notes": ["r²SCAN can give V, Cr or Mn moments that are too large, or that the real metal lacks, and may then make it far too soft. In one test, on ten metals in which a third or more of the atoms were of those elements and had at least 1 μB, three bulk moduli were 24 to 43% below the measured ones, and the rest within 18%.", "The remaining notes are on the crystal's structure and ground state.", "r²SCAN puts the magnetic metals Cr, Fe and Co too low in energy beside many of their compounds, so one that has been made can seem unstable, most of all where that element is among its competing phases.", "r²SCAN can give a metal moments that are too large, or that the real one lacks, and can choose the wrong order.", "r²SCAN's large moments on Mn made several metals' volumes over 5% too large in our tests."], "structure": {"cell": {"a": 4.098, "c": 2.966}, "sites": [["Cr", "1a", 0, 0, 0], ["Mn", "2e", 0, 0.5, 0.5], ["Fe", "1c", 0.5, 0.5, 0]], "relaxed_in": "r²SCAN", "starting_structure": "a calculated one from the Alexandria database"}, "values": {"log_moment_slope_with_log_volume": 1.09, "hydrostatic_bulk_modulus_GPa": 108}, "ground_state": {"method": "r²SCAN", "program": "dft", "energy_above_hull_meV_per_atom": 52, "magnetic_order": "ferrimagnetic"}, "notes_on_the_results": {"notes": ["With 2% less and more volume (steps of 0.02 in ln V), and the shape and atoms relaxed, in the same magnetic order, the pressure changes by +2.33 and −1.99 GPa, which is a bulk modulus of 108 GPa. Each 1% of volume changes a by 0.40% and c by 0.19%.", "The integral of the spin density's size, which is 2.71 μB per atom, changes by −2.13% when squeezed and by +2.22% when stretched, so d ln m/d ln V is 1.09. The net moment changes by +0.006 and −0.006 μB per formula unit."]}, "run_times": {"this_property": ["r²SCAN relaxation in a fixed cell, 7 runs (4 atoms, 4,312 k-points, spin-polarised, 1 step): 10 to 13 s each on 16 vCPUs (AMD EPYC), summing to 84 s."]}}